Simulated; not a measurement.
{"formula": "Cs2KSnBr6", "space_group": "I4/m", "property": "band gap", "method": {"name": "HSE06, without phonons or spin–orbit coupling", "program": "dft", "known_error": "We have no test on such magnets, and in our tests on 44 magnetic insulators of 3d metals HSE06 missed the measured gap by 0.7 eV on average."}, "notes": ["Whether the gap is direct is judged in the zone of the magnetic cell, which is twice as large as the crystal's primitive cell and folds its bands.", "HSE06 with spin–orbit coupling isn't set up here for magnets.", "Spin–orbit coupling, which is left out, may change this gap.", "The remaining notes are on the crystal's structure and ground state.", "r²SCAN+rVV10 can choose the wrong magnetic order, or give one to a crystal that really has none."], "caution": "The crystal's structure or ground state is in some doubt; see the notes after the results.", "values": {"band_gap_eV": 0.68, "gap_type": "indirect", "least_direct_gap_eV": 0.87, "band_gap_with_spin_orbit_eV": null, "sizes_of_the_largest_moments_within_atomic_spheres_μB": {"Sn": 0.25}}, "structure": {"cell": {"a": 8.037, "c": 11.903}, "sites": [["Cs", "4d", 0, 0.5, 0.25], ["K", "2a", 0, 0, 0], ["Sn", "2b", 0, 0, 0.5], ["Br", "4e", 0, 0, 0.2659], ["Br", "8h", 0.2032, 0.3288, 0]], "relaxed_in": "r²SCAN+rVV10", "starting_structure": "a calculated one from the Open Quantum Materials Database"}, "ground_state": {"method": "r²SCAN+rVV10", "program": "dft", "energy_above_hull_meV_per_atom": 67, "band_gap_eV": 0.23, "band_gap_with_spin_orbit_eV": 0.22, "magnetic_order": "antiferromagnetic"}, "notes_on_the_results": {"notes": ["The remaining notes are on the crystal's structure and ground state.", "By the formula's charges, its Sn has a partly filled s shell, so in the real crystal those ions may split into two valences, and have no moments. In our tests the lowest forms of BaBiO₃, SrBiO₃ and BiO₂ had two Bi sites and no moments."]}, "run_times": {"this_property": ["HSE06 single point with band energies, 2 runs (20 atoms, 8 k-points, spin-polarised): 48 s (bands at 5 k-points) and 94 s (bands at 3 k-points) on 16 vCPUs (Intel Xeon)."]}}